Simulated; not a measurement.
{"formula": "Cu2HgI3Br", "space_group": "Cm", "property": "spin–orbit splittings at the band edges", "method": {"name": "r²SCAN with spin–orbit coupling", "program": "dft", "known_error": "In our tests on 11 semiconductors with no atom heavier than tellurium, r²SCAN's split-off energies were typically 5% under the measured ones (in Carrier and Wei, arXiv:cond-mat/0403409), while its gaps are usually too narrow, and its spin splittings have had only one test against measurement (Sakano et al., arXiv:1205.3005)."}, "notes": ["The bands, and so the gap, were made self-consistent with spin–orbit coupling, with no atom moved.", "Coordinates of k are in the reciprocal axes of the conventional cell.", "The remaining notes are on the crystal's structure and ground state.", "r²SCAN binds monovalent Cu in halides too weakly against divalent Cu and the metal, by 0.3 to 0.5 eV for each Cu atom in our tests against measurement. So it makes the real CuCl, CuBr and CuI unstable, and halides with less Cu too stable.", "r²SCAN+rVV10 puts Cu's and Ag's filled d levels too high, so such a compound's gap is typically 1 to 2 eV too narrow, and can close."], "caution": "Some of these results are doubtful; see the notes after them.", "structure": {"cell": {"a": 8.392, "b": 8.389, "c": 7.351, "beta": 123.77}, "sites": [["Cu", "4b", 0, 0.2446, 0], ["Hg", "2a", 0.0033, 0, 0.5073], ["I", "2a", 0.4071, 0, 0.7636], ["I", "4b", 0.3701, 0.2252, 0.2452], ["Br", "2a", 0.8757, 0, 0.7789]], "relaxed_in": "r²SCAN+rVV10", "starting_structure": "a calculated one from the Open Quantum Materials Database"}, "values": {"r²SCAN_gap_without_the_coupling_eV": 0.77, "r²SCAN_gap_with_the_coupling_eV": 0.67, "valence_top_at": "near k = (0, 0.02, 0)", "conduction_bottom_at": "near k = (0, 0.02, 0)", "valence_split_off_energy_eV": 0.32, "valence_spin_splitting_meV": 14, "valence_spin_splitting_coefficient_α_eV_Å": 0.45, "conduction_spin_splitting_meV": 16, "conduction_spin_splitting_coefficient_α_eV_Å": 0.52}, "ground_state": {"method": "r²SCAN+rVV10", "program": "dft", "energy_above_hull_meV_per_atom": 19, "magnetic_order": "none"}, "notes_on_the_results": {"notes": ["r²SCAN's gap with the coupling, 0.67 eV, is well under HSE06's with spin–orbit coupling, 1.51, which can make the spin splittings many times too large.", "Without the coupling, the valence edge at Γ has three levels within 95 meV. With it, the second pair of levels there lies 60 meV lower than the first, and the third 355 meV lower. That fits one threefold level which the crystal field has split, with a split-off energy of 317 meV, though the levels' orbitals weren't examined.", "Without the coupling, the conduction edge isn't a threefold level that lies clear of the other bands, so it gets no split-off energy.", "Spins at the valence edge: the band's two branches lie 14 meV apart. The edge lies 0.016 Å⁻¹ from Γ, where time reversal makes them meet, and 4.5 meV higher than the band there. Near Γ they part by 2αk, with a linear coefficient α of 0.45 eV Å along [0 1 0], 0.26 along [1 0 3], and next to nothing at right angles to both. The spins keep mostly to one axis, along [1 0 1]. Their component along it makes up 95% of their squared length, with each direction of k weighted by its splitting squared. But the spin–orbit field that splits the branches keeps less to one axis than the spins do, since they follow it more fully along some axes than along others. The field's share, which is the largest α² over the sum of α² along α's three principal axes, is 76%, and counts as the overall share. Rashba's pattern makes up 65% of the spins' squared length, with the same weights.", "Spins at the conduction edge: the band's two branches lie 16 meV apart. The edge lies 0.016 Å⁻¹ from Γ, where time reversal makes them meet, and 2.4 meV lower than the band there. Near Γ they part by 2αk, with a linear coefficient α of 0.52 eV Å along [0 1 0], 0.37 roughly along [1 0 3], and next to nothing at right angles to both. The spins mix Rashba's pattern with Dresselhaus's. Their component along any one axis makes up at most 66% of their squared length, with each direction of k weighted by its splitting squared. Rashba's pattern makes up 68% of the spins' squared length, with the same weights."]}, "run_times": {"this_property": ["r²SCAN single point, 2 runs (7 atoms): 16 s (45 k-points) and 33 s (180 k-points) on 4 vCPUs (Intel Xeon).", "r²SCAN single point with band energies (7 atoms, 120 k-points, bands at 194 k-points): 20 s on 16 vCPUs (Intel Xeon).", "r²SCAN single point with band energies (7 atoms, 120 k-points, bands at 5 k-points): 25 s on 4 vCPUs (Intel Xeon).", "r²SCAN+SOC single point with band energies (7 atoms, 75 k-points, with a search for the band edges over many further k-points): 53 s on 16 vCPUs (Intel Xeon).", "Together these used 24 vCPU-minutes."]}}